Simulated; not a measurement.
{"formula": "Hf4PdGa3", "space_group": "Pmm2", "property": "electric field gradients and quadrupole couplings", "method": {"name": "r²SCAN", "program": "our DFT code", "known_error": "In our tests on 74 crystals, 83 quadrupole couplings of various elements lay typically 10% from the measured ones, and within 25% four times in five, though small ones can be far off."}, "notes": ["The gradients are for atoms at rest. Vzz is the tensor's principal value of largest size. A coupling is the size of eQVzz/h, for the isotope's tabulated quadrupole moment Q (Stone, IAEA, INDC(NDS)-0833, 2021). A site's number counts its element's sites in the structure's order.", "Spin–orbit coupling is left out, which can move the gradients at and beside Hf. In our tests it moved some heavy elements' by next to nothing, and Bi's in Bi₂Se₃ by over half.", "The gradient at Pd is what is left of large parts that cancel. In our repeats of gradients over 0.3 × 10²¹ V/m² that passed our other checks, our DFT code's and VASP's sizes differed by over a quarter at 3 of 36 sites of Pd and 12 of 55 of Pt."], "caution": "Some of these results are doubtful; see the notes after them.", "values": {"sites": {"Hf1": {"Vzz_1e21_V_per_m2": -11.3, "asymmetry": 0.13, "isotope": "177Hf", "quadrupole_coupling_size_MHz": 924, "highest_NQR_line_MHz": 198}, "Hf2": {"Vzz_1e21_V_per_m2": -6.3, "asymmetry": 0.03, "isotope": "177Hf", "quadrupole_coupling_size_MHz": 514, "highest_NQR_line_MHz": 110}, "Hf3": {"Vzz_1e21_V_per_m2": -2.41, "asymmetry": 0.97, "isotope": "177Hf", "quadrupole_coupling_size_MHz": 196, "highest_NQR_line_MHz": 37.7}, "Hf4": {"Vzz_1e21_V_per_m2": 5.9, "asymmetry": 0.54, "isotope": "177Hf", "quadrupole_coupling_size_MHz": 481, "highest_NQR_line_MHz": 99.9}, "Pd": {"Vzz_1e21_V_per_m2": -6.35, "asymmetry": 0.89, "isotope": "105Pd", "quadrupole_coupling_size_MHz": 101, "highest_NQR_line_MHz": 27.3}, "Ga1": {"Vzz_1e21_V_per_m2": -1.61, "asymmetry": 0.59, "Vzz_axis": "along c (towards a neighbouring Hf)", "isotope": "69Ga", "quadrupole_coupling_size_MHz": 6.64, "highest_NQR_line_MHz": 3.51}, "Ga2": {"Vzz_1e21_V_per_m2": -3.02, "asymmetry": 0.71, "Vzz_axis": "along a", "isotope": "69Ga", "quadrupole_coupling_size_MHz": 12.5, "highest_NQR_line_MHz": 6.74}, "Ga3": {"Vzz_1e21_V_per_m2": -2.38, "asymmetry": 0.47, "Vzz_axis": "along a", "isotope": "69Ga", "quadrupole_coupling_size_MHz": 9.84, "highest_NQR_line_MHz": 5.1}}}, "structure": {"cell": {"a": 3.804, "b": 3.844, "c": 10.19}, "sites": [["Hf", "1a", 0, 0, 0], ["Hf", "1b", 0, 0.5, 0.2881], ["Hf", "1c", 0.5, 0, 0.4924], ["Hf", "1d", 0.5, 0.5, 0.7821], ["Pd", "1a", 0, 0, 0.7309], ["Ga", "1b", 0, 0.5, 0.5584], ["Ga", "1c", 0.5, 0, 0.2208], ["Ga", "1d", 0.5, 0.5, 0.0613]], "relaxed_in": "r²SCAN", "starting_structure": "a calculated one from the Alexandria database"}, "ground_state": {"method": "r²SCAN", "program": "our DFT code", "energy_above_hull_meV_per_atom": 52, "magnetic_order": "none"}, "notes_on_the_results": {"notes": ["At Ga1, a coarser mesh of k-points changes the gradient by 7%.", "By Löwdin's projections, Ga1's p orbital along the axis of Vzz holds 0.97 electrons, and the two across it 0.88 each on average; Ga2's p orbital along the axis of Vzz holds 0.92 electrons, and the two across it 0.83 each on average; Ga3's p orbital along the axis of Vzz holds 0.92 electrons, and the two across it 0.85 each on average. These counts move charge from anions to cations, so they compare only between sites with like neighbours, and to about 0.03 electron. In our tests an imbalance of under 0.2 electron followed the gradient poorly.", "At Hf1, Hf2, Hf3, Hf4 and Pd, a coarser mesh of k-points may change the gradient by up to a quarter, or by 0.04 × 10²¹ V/m² where it is small.", "Where the asymmetry is near 1, Vzz's sign and axis say little."]}, "run_times": {"this_property": ["Our DFT code, r²SCAN single point with electric field gradients, 2 runs (8 atoms): 47 s (2,700 k-points) and 62 s (1,300 k-points) on 16 vCPUs.", "Our DFT code, r²SCAN single point (8 atoms, 616 k-points): 2.6 min on 4 vCPUs (Intel Xeon).", "Together these used 39 vCPU-minutes."]}}